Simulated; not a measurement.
{"material": "amorphous Al₆₂La₂₉Si₉ oxide", "nominal_atomic_percent": {"Al": 24.36, "La": 11.39, "O": 60.71, "Si": 3.54}, "how_its_cells_were_made": "The learned potential PET-MAD-S 1.6 cooled 6 melts of about 100 atoms (starting temperature 3300 to 4100 K) at 72 to 91 K/ps, with its pressure corrected to DFT's, to 45% of their starting temperature, and then to 300 K in a few ps. VASP, in r²SCAN+rVV10 without spin, then relaxed each glass's atoms and volume at 0 K. Springs kept the hot anions from pairing. So fast a quench leaves more disorder than a real glass has, and the composition may really crystallise or unmix.", "cell": "Number 1 of 6. One cell's values scatter about the glass's.", "atoms_in_the_cell": {"Al": 25, "La": 11, "O": 62, "Si": 4}, "structure": {"method": "A learned potential's quench, last relaxed in r²SCAN+rVV10 by our DFT code.", "cubic_cell_side_angstrom": 10.936, "positions_angstrom": {"Al": [[3.86, 7.21, 2.77], [9.21, 8.03, 2.28], [4.88, 0.81, 2.91], [4.64, 3.07, 8.36], [0.3, 7.74, 4.04], [8.97, 1.32, 0.34], [2.39, 10.0, 3.54], [8.24, 6.36, 4.58], [6.61, 7.72, 0.54], [8.49, 0.01, 7.25], [5.73, 0.51, 8.41], [3.34, 9.8, 9.08], [10.56, 10.75, 2.68], [2.85, 5.49, 8.17], [6.13, 2.18, 0.33], [7.41, 10.64, 2.16], [8.29, 4.98, 7.17], [9.52, 2.56, 8.6], [4.64, 9.4, 1.06], [7.25, 10.2, 10.11], [6.87, 4.11, 2.77], [0.98, 6.74, 9.87], [9.57, 2.75, 2.76], [1.62, 2.96, 9.07], [1.19, 8.64, 1.37]], "La": [[8.68, 5.0, 10.74], [3.06, 1.02, 6.29], [5.15, 5.6, 5.74], [2.4, 1.43, 0.97], [9.21, 8.03, 6.77], [0.94, 4.97, 1.92], [4.28, 4.91, 0.22], [0.25, 10.28, 9.56], [5.56, 9.1, 5.72], [0.77, 4.63, 5.79], [7.11, 1.96, 5.4]], "O": [[1.48, 4.4, 8.03], [3.19, 3.97, 5.2], [5.51, 1.89, 7.33], [2.8, 3.27, 2.6], [8.93, 10.69, 10.46], [6.62, 3.87, 1.06], [6.99, 4.2, 6.34], [1.16, 8.3, 10.62], [4.24, 9.13, 10.37], [7.6, 10.53, 5.81], [8.72, 1.73, 7.27], [6.53, 9.65, 0.92], [2.13, 3.38, 10.72], [5.27, 3.1, 9.96], [4.4, 4.75, 7.94], [9.87, 9.99, 7.63], [3.8, 10.51, 2.22], [9.3, 5.65, 5.85], [7.18, 10.46, 8.3], [6.3, 10.92, 3.47], [0.18, 1.92, 9.05], [8.16, 7.25, 1.17], [0.62, 9.5, 3.71], [1.68, 0.86, 3.56], [0.13, 3.17, 3.74], [0.54, 8.04, 5.86], [0.76, 10.36, 1.3], [4.82, 1.79, 1.47], [7.49, 1.24, 1.29], [2.38, 0.12, 9.87], [0.95, 2.01, 5.9], [5.27, 4.07, 3.62], [9.62, 4.14, 1.69], [3.44, 10.07, 4.95], [4.51, 7.35, 4.37], [7.18, 7.33, 5.6], [7.13, 8.42, 9.79], [0.92, 6.08, 4.04], [0.35, 7.26, 8.25], [8.64, 2.58, 10.14], [2.11, 9.14, 7.89], [2.57, 8.44, 2.49], [10.88, 5.71, 10.77], [7.82, 6.38, 8.25], [2.66, 6.17, 9.75], [3.18, 5.85, 1.96], [6.11, 6.34, 10.28], [2.54, 6.63, 6.86], [10.91, 7.6, 2.08], [6.07, 0.67, 10.13], [7.97, 2.9, 3.5], [7.36, 5.64, 3.35], [3.06, 2.3, 8.26], [4.36, 1.8, 4.28], [9.37, 7.64, 4.04], [9.41, 4.24, 8.24], [5.13, 7.75, 1.62], [10.16, 1.44, 1.63], [8.98, 9.82, 2.37], [5.46, 7.52, 7.73], [4.42, 10.45, 7.81], [10.06, 0.91, 4.07]], "Si": [[1.47, 7.83, 7.17], [6.5, 7.16, 8.88], [0.51, 1.69, 4.39], [3.81, 3.34, 3.83]]}}, "density": {"method": "The volume that VASP's r²SCAN+rVV10 gave after the learned potential's quench.", "known_error": "It was 4% from the measured density (root mean square) in 45 oxide glasses and dense films.", "g_per_cm3": 4.2}, "thermal_conductivity": {"method": "Calculated by the harmonic theory of Allen and Feldman, in r²SCAN+rVV10 without spin, by our plane-wave PAW DFT code. That relaxed the cell's atoms again at its volume, to 0.003 eV/Å, and found its force constants by perturbation theory, at 500 eV and Γ. They were interpolated to 4×4×4 wavevectors, with the long-ranged forces of the Born charges. A mode's diffusivity sums its couplings to the others by the heat flux, and we gave that sum's delta function a Gaussian's standard deviation of 1.3 meV, which is four spacings of the lower half of the modes. The modes have Bose–Einstein statistics, and the structure is frozen at every temperature. Anharmonicity, the long free paths of sound waves, any electrons' heat and a film's interfaces are left out.", "known_error": "It usually reads low, and it failed its check on films. For about 55 bulk oxide glasses at room temperature, it gave a median 0.8 of the measured value, and 0.65 to 1.1 for eight in ten. About a quarter of those were measured as diffusivities, which we multiplied by our own heat capacities. For 19 oxide and nitride films the median was 0.8 too, but that range was 0.5 to 1.6, and it predicted the changes between one laboratory's films no better than assuming none. In–Zn and In–Ga–Zn oxides read 0.45 to 0.75, and no oxide of Hf or Zr could be checked. Other temperatures are nearly unchecked, and the cold values can be much lower still, as Si₃N₄'s was at 100 K.", "at_300_k_w_per_m_k": 0.874, "along_x_y_and_z_at_300_k_w_per_m_k": [0.887, 0.894, 0.84], "by_temperature_w_per_m_k": {"100 K": 0.403, "150 K": 0.582, "200 K": 0.712, "250 K": 0.805, "300 K": 0.874, "400 K": 0.962, "500 K": 1.01, "600 K": 1.04}}, "dielectric_response": {"method": "Perturbation theory in r²SCAN+rVV10 by our DFT code, on a shifted 2×2×2 mesh, with the ions' part from the harmonic modes at Γ. One soft mode can dominate that part in a cell.", "known_error": "These weren't themselves checked against measurements. In 356 oxide cells both constants were a median 2% above those of a method in VASP, whose static constant erred by about 25% against measured oxides. That one was 1.6 to 1.8 times too high for five of nine films with much La or Zr, and only 0.4 to 0.6 of the four highest measured constants, those of Nb₂O₅, SrTa₂O₆, LaLuO₃ and a bismuth borate.", "electronic_dielectric_constant": 3.17, "static_dielectric_constant": 13.5, "mean_born_charges_e": {"Al": 2.72, "La": 3.98, "O": -2.0, "Si": 3.08}}, "run_times": ["r²SCAN+rVV10 relaxation, perturbation theory with a field and Allen–Feldman sums in our DFT code (102 atoms): 414 s on 16 vCPUs (AMD EPYC)."]}